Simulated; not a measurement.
{"property": "capture of carriers at a defect's level", "host": "θ-Al₂O₃", "formula": "Al2O3", "space_group": "C2/m", "defect": "a vacancy of O", "symbol": "v_O", "level": "(0/-1)", "lies_on": "site 3 of O's 3 kinds (3 Al at a mean 1.79 Å in the crystal)", "series": ["Capture at the levels of v_O in θ-Al₂O₃", "Capture at the (0/-1) level of v_O in θ-Al₂O₃, alone and with a neighbouring defect", "Capture at the (0/-1) level of defects on a site of O in θ-Al₂O₃", "Capture at the (0/-1) level of a vacancy on an anion's site, in several hosts"], "method": "Every value is calculated by DFT, and not measured, in our plane-wave PAW DFT code. Each is under its method's name: the screened hybrid HSE06; DD-r²SCAN, which is r²SCAN with a share of 1/ε∞ = 0.332 of unscreened exact exchange; the middle-range hybrid HISS; or plain r²SCAN, whose gap is too narrow. The cell has 190 sites, on r²SCAN's lattice, with one mean-value k-point and smooth cutoffs centred on 510 eV (HSE06 and HISS) and 540 eV (DD-r²SCAN and r²SCAN). Each charge's start came from a search of many sites, shapes and spins in r²SCAN and HSE06, on an earlier build. HSE06 relaxed those starts. To find two states that a downhill path joins, one charge's structure is then given the other charge and relaxed. Each method relaxed both states at those spins, and followed each along the line through the minima, with closed shells kept unpolarised. Lower electronic states were searched for at both minima's structures, and not at the other points. The points take a looser SCF tolerance than the default, which moved a test's energy by under 0.2 meV. Where the carrier leaves its orbital on the defect, the difference of the two curves is extended as a straight line. Levels have Kumagai and Oba's correction (Phys. Rev. B 89, 195205), and count from that method's own band edges. The ions beyond the cell are added, as a second vibration that a point charge displaces, to the relaxation energies, Huang–Rhys factors, light, barriers and cross-sections. Cross-sections follow Alkauskas, Yan and Van de Walle (Phys. Rev. B 90, 075202), on each method's anharmonic curves. All take HSE06's electron–phonon coupling with the bands within 26 meV of the edge, uncorrected for the cell's charge, and a point charge's Sommerfeld factor at HSE06's harmonic mean mass. That analysis is by our own code. There is no spin–orbit coupling, dispersion term, vibrational entropy or narrowing of the gap by vibrations.", "lab_check": {"result": "This kind missed most of the marks that were set before it was compared with measurements. Only its levels passed. The figures are HSE06's, mostly for Si, Ge and GaN, and no gate oxide or silicon nitride was checked.", "levels": "Passed in HSE06 and DD-r²SCAN, and missed in the other two. 55 of 57 were found, and missed by 0.13 eV on average (10% of the gap), and by up to 0.67. DD-r²SCAN's missed by 0.13, HISS's by 0.18 and r²SCAN's by 0.28. Differences within a host missed by 0.14 eV, which is 90% of their mean size, though those over 0.2 eV had the right sign in 93% of pairs. The only three in oxides (Ga₂O₃ and ZnO) were all about 0.4 eV too shallow (34 to 71% of their depth). HSE06's gaps of GaN and AlN are 8% too narrow, and the other hybrids' 5 to 16% too wide. Oxides' gaps may be further off.", "relaxation_energies": "Missed. 20 were too large by 0.17 eV on average (53% of the measured mean), as an offset and not a factor, and the other hybrids' were larger still. In GaN about 0.07 eV of that comes from how the measured ones are defined. Changes within a host were good to 28%, and those over 0.1 eV had the right sign in 96% of pairs. Ten phonon energies were 37% too low, largely as they leave out the ions beyond the cell.", "light": "Missed. All 16 energies were too low, by 0.45 eV on average (17%; DD-r²SCAN's missed by 12% and HISS's by 11%) and by up to 1.3 in ZnO, though changes over 0.2 eV within a host all had the right sign. Ten widths in GaN were within 11% on average, but their order was unreliable.", "cross_sections": "Missed badly. 30 of 44 got a value. The 16 that release under three times their relaxation energy were off by a median factor of 10, and by up to 10⁵. The other 14 were off by a median factor of about 6,000, and by up to 10¹⁰ or more, nearly all too low, as were all 7 at attractive centres.", "barriers": "Missed. The cross-sections' own had a value for only 11, which missed by 0.02 eV on average, or as much as their size. Of the 16 classical barriers on the curves, 8 were under 0.1 eV, and the rest were 0.12 to 2.3 eV. So a high barrier or a small cross-section here doesn't show that the real capture is slow."}, "known_error": "A random sample, of 69 levels of 25 defects, was repeated in HSE06 in a cell about twice as large, at one k-point. In gaps over 2 eV the levels moved by 0.3% of the gap on average, the relaxation energies by 1.5% of their mean and the barriers by 5% of theirs. In narrower gaps those were 1.3%, 7% and 27%, the last mostly in a few cases. Cross-sections typically moved under twofold, but at worst by over 10⁵ (in Ge). By the later, fuller set of those repeats, about one in nine distances between the minima, and one in seven Huang–Rhys factors, moved by 10% or more. Searching 26 crossings in all coordinates changed their barriers by about 20% of their mean, and lowered 5 by over 0.1 eV. In a small cell, VASP's HSE06 repeated 172 sums of the two relaxation energies to 0.3% of their mean in the wider gaps, and to 0.5% in the narrower. In one more it ended in another electronic state, and was 55% higher. A barrier that rests on an extended curve is rough. Searching 61 defects again, with three times the random moves, found a lower state at 7 of their 183 stable charges (4%).", "definitions": "Q is the mass-weighted distance along the straight line from the higher charge's minimum (x = 0) to the lower's (x = 1). A charge's relaxation energy is its energy at the other's structure above its own minimum. Its phonon energy is from the cell's curvature along Q about that minimum, and its Huang–Rhys factor counts the phonons in its relaxation. A barrier on the curves is the least classical energy at which the two states meet, with the carrier at its band's edge. Tunnelling or a crossing off the line can make a real activation energy far lower, and a repulsive centre's field adds to it. Marcus's is (released − λ)²/4λ, for the mean relaxation energy λ, where the two are within twofold. A capture is inverted if it releases more than the final charge's relaxation energy. Light's energies are vertical ones, between the level and that band's edge. They're given where they lie in the gap and both charges keep the carrier on the defect, and don't show that it glows. A width is at half height, for a Gaussian. It takes one vibration along the line for all those in the cell, and so is narrower than they would give wherever soft and stiff ones both take part. A cross-section is for direct capture by many phonons alone, into one final structure, and is the coefficient over √(3kT/m), with the density-of-states mass. It leaves out capture through excited or hydrogen-like states, other vibrations, Auger capture and light, so a real one can be far larger. The carrier is taken to be in its band, though many oxides trap holes by themselves. A host's atom between the sites, with an empty site beside it, has sometimes just swung aside by about 1 Å, with its bonds whole. A small v is a vacancy.", "notes_with_values_in_HSE06_unless_they_name_another_method": ["Some of these results are doubtful; see the notes after them."], "band_gap_eV": {"HSE06": 6.58, "DD-r²SCAN": 8.65, "HISS": 7.84, "r²SCAN": 5.57}, "level_above_valence_band_eV": {"HSE06": 6.51, "DD-r²SCAN": 7.74, "HISS": 7.32, "r²SCAN": 5.63}, "distance_between_the_minima_u½Å": {"HSE06": 1.49, "DD-r²SCAN": 1.5, "HISS": 1.51, "r²SCAN": 1.45}, "longest_move_of_an_atom_Å": {"HSE06": 0.13, "DD-r²SCAN": 0.13, "HISS": 0.13, "r²SCAN": 0.13}, "part_of_each_relaxation_energy_from_ions_beyond_the_cell_eV": 0.37, "states": [{"charge": 0, "net_spin_μB": 0, "structure_in_HSE06": "A 3-fold site of O is empty.", "relaxation_energy_eV": {"HSE06": 1.25, "DD-r²SCAN": 1.33, "HISS": 1.34, "r²SCAN": 1.21}, "phonon_energy_meV": {"HSE06": 58, "DD-r²SCAN": 60, "HISS": 60, "r²SCAN": 58}, "Huang_Rhys_factor": {"HSE06": 19.0, "DD-r²SCAN": 20.0, "HISS": 20.0, "r²SCAN": 18.0}}, {"charge": -1, "net_spin_μB": 1, "structure_in_HSE06": "A 3-fold site of O is empty.", "relaxation_is_a_rough_one_from_an_extended_curve_in": "HSE06 and r²SCAN", "relaxation_energy_eV": {"HSE06": 1.1, "DD-r²SCAN": 1.28, "HISS": 1.28, "r²SCAN": 1.12}, "phonon_energy_meV": {"HSE06": 58, "DD-r²SCAN": 61, "HISS": 61, "r²SCAN": 57}, "Huang_Rhys_factor": {"HSE06": 16.0, "DD-r²SCAN": 19.0, "HISS": 19.0, "r²SCAN": 17.0}}], "electron_capture": {"reaction": "v_O(0) + e⁻ → v_O(-1)", "centre": "neutral", "energy_released_eV": {"HSE06": 0.07, "DD-r²SCAN": 0.91, "HISS": 0.51, "r²SCAN": -0.06}, "barrier_on_the_curves_eV": {"DD-r²SCAN": 0.03}, "Marcus's_barrier_eV": {"HSE06": 0.26, "DD-r²SCAN": 0.03, "HISS": 0.12, "r²SCAN": 0.32}, "absorbed_light_that_frees_the_carrier_eV": {"HSE06": 1.31, "DD-r²SCAN": 2.23, "HISS": 1.85, "r²SCAN": 1.15}, "direct_multiphonon_cross_section_at_300_K_cm²": {"HSE06": 1.9e-18, "DD-r²SCAN": 1.1e-14, "HISS": 4.9e-16, "r²SCAN": 1.9e-19}, "its_range_among_the_hybrids_in_decades": 3.8, "in_HSE06": {"coupling_eV_per_u½Å": 0.1, "coupling_taken_at": "v_O(-1)", "Sommerfeld_factor_at_300_K": 1.0, "coefficient_at_300_K_cm³_per_s": 3.5e-11, "cross_section_cm²": {"150 K": 1.2e-19, "450 K": 1.3e-17}, "its_activation_energy_near_300_K_eV": 0.13}}, "hole_capture": {"reaction": "v_O(-1) + h⁺ → v_O(0)", "centre": "attractive", "energy_released_eV": {"HSE06": 6.51, "DD-r²SCAN": 7.74, "HISS": 7.32, "r²SCAN": 5.63}, "barrier_on_the_curves_eV": {"HSE06": "over 2.5", "DD-r²SCAN": "over 2.5", "HISS": "over 2.5", "r²SCAN": "over 2.5"}, "Marcus's_barrier_eV": {"HSE06": "over 2.5", "DD-r²SCAN": "over 2.5", "HISS": "over 2.5", "r²SCAN": "over 2.5"}, "emitted_light_eV": {"HSE06": 5.26, "DD-r²SCAN": 6.42, "HISS": 5.99, "r²SCAN": 4.42}, "its_width_at_0_K_eV": {"HSE06": 0.7, "DD-r²SCAN": 0.73, "HISS": 0.73, "r²SCAN": 0.7}, "doubts_on_the_cross_section": "In HSE06 the capture releases over three times its relaxation energy, where one vibration gives far too little, and other routes usually take over. An attractive centre often captures much faster through its hydrogen-like states.", "direct_multiphonon_cross_section_at_300_K_cm²": {"HSE06": "under 1e-24", "DD-r²SCAN": "under 1e-24", "HISS": "under 1e-24", "r²SCAN": "under 1e-24"}, "in_HSE06": {"coupling_eV_per_u½Å": 0.024, "coupling_taken_at": "v_O(-1)", "Sommerfeld_factor_at_300_K": 39.0}}, "agreement_between_methods": {"the_level_lies": {"in the gap's upper half": "HSE06, DD-r²SCAN and HISS", "outside the gap": "r²SCAN"}, "the_lower_barrier_on_the_curves_is": {"the electron's": "HSE06, DD-r²SCAN, HISS and r²SCAN"}, "the_electron's_capture_is": {"not inverted": "HSE06, DD-r²SCAN, HISS and r²SCAN"}, "the_hole's_capture_is": {"inverted": "HSE06, DD-r²SCAN, HISS and r²SCAN"}, "range_of_λ_among_the_hybrids_as_percent_of_its_mean": 10}, "atoms_in_HSE06": {"orbital_that_takes_the_carrier": "By Löwdin's projections at x = 0.5 and one k-point, which can make like atoms differ, it has 26% on Al3 (mostly p), 19% on Al1 (mostly p) and 18% on Al2 (mostly p), and 3% on the half of the atoms that is furthest from the defect.", "bonds_and_near_distances_that_change_most_Å_from_0_to_-1": ["Al1–Al2 2.624 → 2.458", "Al1–Al3 3.151 → 3.045", "Al3–O4 1.969 → 2.068", "Al3–O3 1.968 → 2.066", "Al3–O7 1.885 → 1.954", "Al2–Al3 3.152 → 3.087", "O6–Al4 1.984 → 1.925", "Al5–O5 1.988 → 1.932"], "shortest_distances_between_a_vacancy's_neighbours_Å": ["Al–Al 2.62 → 2.46 (2.91 in the perfect crystal)", "Al–Al 3.15 → 3.05 (3.20 in the perfect crystal)", "Al–Al 3.15 → 3.09 (3.20 in the perfect crystal)"], "columns": "atom | place at x = 0, in Å from the defect's middle | move to x = 1, in Å | moments at x = 0 and 1, in μB", "nearest_atoms": ["Al1 | -0.88 -1.31 -0.27 | -0.02 0.09 -0.01 | 0.00 0.19", "Al2 | -0.88 1.31 -0.27 | -0.05 -0.08 -0.02 | 0.00 0.18", "Al3 | 1.91 0.00 0.35 | -0.08 -0.01 -0.05 | 0.00 0.22", "O1 | 2.11 1.43 -0.81 | 0.10 0.04 -0.02 | 0.00 0.03", "O2 | 2.11 -1.43 -0.81 | 0.12 -0.05 -0.02 | 0.00 0.03", "O3 | 1.69 -1.43 1.68 | 0.03 -0.07 0.04 | 0.00 0.03", "O4 | 1.69 1.43 1.68 | 0.03 0.06 0.04 | 0.00 0.03", "O5 | -2.23 -1.46 0.97 | -0.02 -0.04 0.04 | 0.00 0.03", "O6 | -2.23 1.45 0.97 | -0.03 0.04 0.04 | 0.00 0.03", "O7 | 3.70 0.00 0.95 | -0.03 0.00 0.01 | 0.00 0.00", "Al4 | -2.38 2.90 2.32 | -0.01 -0.01 0.00 | 0.00 0.00", "Al5 | -2.38 -2.91 2.32 | -0.01 0.00 0.00 | 0.00 0.00"]}, "curves_in_HSE06": {"columns": "x | Q in u½Å | the cell's energy in eV above its own minimum, of v_O(0) | of v_O(-1). Brackets mark a point that the curve leaves out, as one charge's electrons are changing their state there or before it, and a dash one that wasn't obtained.", "points": ["-1.73 | -2.57 | 2.596 | –", "-1.27 | -1.88 | 1.398 | –", "-0.83 | -1.23 | 0.600 | (1.313)", "-0.40 | -0.59 | 0.140 | (0.867)", "0.00 | 0.00 | 0.000 | (0.651)", "0.25 | 0.37 | 0.055 | 0.439", "0.50 | 0.74 | 0.220 | 0.209", "0.75 | 1.11 | 0.496 | 0.054", "1.00 | 1.49 | 0.882 | 0.000", "1.40 | 2.09 | 1.740 | 0.148", "1.81 | 2.69 | 2.898 | 0.605", "2.23 | 3.31 | 4.387 | 1.404", "2.67 | 3.96 | 6.271 | 2.603"]}, "host_crystal": {"primitive_cell_Å": ["0.0000 2.9100 0.0000", "-1.3533 0.0000 5.4554", "5.9045 -1.4550 -0.0128"], "supercell_matrix": [[4, -1, 0], [1, -1, -2], [3, 2, 1]], "nearest_image_Å": 12.9, "means_over_directions_in_r²SCAN": {"optical_permittivity": 3.01, "static_permittivity": 8.41, "mean_longitudinal_optical_phonon_meV": 105}, "masses_of_one_band_and_valley_in_HSE06": {"electron": {"density_of_states": 0.38, "harmonic_mean": 0.38}, "hole": {"density_of_states": 6.6, "harmonic_mean": 4.1}}}, "notes_on_the_results": {"notes_with_values_in_HSE06_unless_they_name_another_method": ["In r²SCAN the level lies outside the gap, so one of the two charges would give up its carrier to a band."]}, "run_times": ["HSE06 relaxation and search for lower electronic states in our DFT code, 3 runs (189 atoms): 16 to 28 s each on one H100.", "HSE06 in our DFT code: both charges' relaxations, the points of both curves, and the searches for lower electronic states (189 atoms): 123 s on one H100.", "HSE06 relaxation of the perfect supercell, and band edges in the primitive cell, in our DFT code (190 atoms): 13 s on one H100.", "HSE06 electron–phonon couplings with the band edges in our DFT code (189 atoms): 79 s on one H100.", "DD-r²SCAN in our DFT code: both charges' relaxations, the points of both curves, and the searches for lower electronic states (189 atoms): 191 s on one H100.", "DD-r²SCAN relaxation of the perfect supercell, and band edges in the primitive cell, in our DFT code (190 atoms): 14 s on one H100.", "HISS in our DFT code: both charges' relaxations, the points of both curves, and the searches for lower electronic states (189 atoms): 150 s on one H100.", "HISS relaxation of the perfect supercell, and band edges in the primitive cell, in our DFT code (190 atoms): 23 s on one H100.", "r²SCAN in our DFT code: both charges' relaxations, the points of both curves, and the searches for lower electronic states (189 atoms): 605 s on 32 vCPUs (AMD EPYC 9755).", "r²SCAN relaxation of the perfect supercell, and band edges in the primitive cell, in our DFT code (190 atoms): 19 s on 32 vCPUs (AMD EPYC)."]}